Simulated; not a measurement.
{"formula": "SrAu4Si2", "space_group": "Cmmm", "property": "Bader charges", "method": {"name": "r²SCAN, with Bader's analysis of the density", "program": "our DFT code", "known_error": "In our tests on over 100 crystals, our DFT code's and VASP's mean charges of an element differed by 0.01 e in the median, and by about 0.3 e at most, in perchlorates, where our DFT code's match a calculation with all the electrons."}, "notes": ["A Bader charge is not an oxidation state: in a salt it's usually smaller, and in an alloy it also counts how the atoms share the space.", "Our own script averages the atoms' charges, and gives any maximum of the density on a bond between two like atoms of a non-metal or metalloid to those atoms.", "Electrons between the atoms, as in an electride, count as an atom's unless the density has a maximum there.", "The values leave out spin–orbit coupling."], "structure": {"cell": {"a": 4.482, "b": 13.304, "c": 4.544}, "sites": [["Sr", "2a", 0, 0, 0], ["Au", "4i", 0, 0.327, 0], ["Au", "4j", 0, 0.1764, 0.5], ["Si", "4j", 0, 0.4072, 0.5]], "relaxed_in": "r²SCAN", "starting_structure": "a calculated one from the Alexandria database"}, "values": {"mean_charges_e": {"Sr": 1.44, "Au": -0.6, "Si": 0.47}, "mean_basin_volumes_Å3": {"Sr": 17.2, "Au": 22.0, "Si": 15.1}}, "ground_state": {"method": "r²SCAN", "program": "our DFT code", "energy_above_hull_meV_per_atom": 14, "magnetic_order": "none"}, "run_times": {"this_property": ["Our DFT code, r²SCAN single point with Bader charges (7 atoms, 648 k-points): 25 s on 4 vCPUs (AMD EPYC)."]}}